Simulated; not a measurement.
{"formula": "YMnAu4", "space_group": "P4/mmm", "property": "Mössbauer parameters", "of": {"nucleus": "197Au"}, "method": {"name": "r²SCAN", "program": "dft", "known_error": "Those of linear gold(I) were 11 to 38% too small, and those of square-planar gold(III) up to 1.9 mm/s off, most of all where the measured one is near zero. These runs use the DFT code's usual PAW data, as the ground state did."}, "notes": ["The hyperfine field rests on the calculated magnetic order, leaves out its orbital and dipolar parts, which can be as large, and isn't given as a value. It has hardly been tested at this nucleus, and may be several times off.", "Spin–orbit coupling is left out, which can move the gradients at and beside Au. In our tests it moved some heavy elements' by next to nothing, and Bi's in Bi₂Se₃ by over half.", "The gradients are those of the magnetic state, whose order, uneven filling of the orbitals or slight distortion can give a site a gradient or an asymmetry that the structure's symmetry forbids.", "A range runs over a site's atoms, which the magnetic state makes differ.", "The line was fitted to shifts from −1.47 to +2.45 mm/s, so one outside that range may be further off.", "The remaining notes are on the crystal's structure and ground state.", "r²SCAN can give a metal moments that are too large, or that the real one lacks, and can choose the wrong order."], "caution": "The crystal's structure or ground state is in some doubt; see the notes after the results.", "values": {"sites": {"Au1": {"isomer_shift_mm_per_s": null, "quadrupole_splitting_mm_per_s": {"from": -0.8, "to": -0.72}, "Vzz_1e21_V_per_m2": {"from": -7.53, "to": -6.75}, "asymmetry": 0, "Vzz_axis": "along c (along its bonds to Au and Y)", "contact_hyperfine_field_T": null}, "Au2": {"isomer_shift_mm_per_s": null, "quadrupole_splitting_mm_per_s": {"from": -1.18, "to": -1.12}, "Vzz_1e21_V_per_m2": {"from": -11.1, "to": -10.6}, "asymmetry": 0, "Vzz_axis": "along c (towards a neighbouring Mn)", "contact_hyperfine_field_T": null}}}, "structure": {"cell": {"a": 3.581, "c": 8.868}, "sites": [["Y", "1a", 0, 0, 0], ["Mn", "1d", 0.5, 0.5, 0.5], ["Au", "2g", 0, 0, 0.3454], ["Au", "2h", 0.5, 0.5, 0.1813]], "relaxed_in": "r²SCAN", "starting_structure": "a calculated one from the Open Quantum Materials Database"}, "ground_state": {"method": "r²SCAN", "program": "dft", "energy_above_hull_meV_per_atom": 55, "magnetic_order": "antiferromagnetic"}, "notes_on_the_results": {"notes": ["The parameters are for atoms at rest. Velocities are for the γ ray of 77.3 keV. The splitting has the sign of eQVzz, for the ground level's tabulated quadrupole moment Q of +547 mb (Stone, IAEA, INDC(NDS)-0833, 2021). A site's number counts its element's sites in the structure's order.", "At Au1 the isomer shift comes out as +2.62 to +2.65 mm/s.", "At Au1 the calculation gives a contact hyperfine field of size 102.8 to 122.3 T.", "At Au2 the isomer shift comes out as +4.49 to +4.55 mm/s.", "At Au2 the calculation gives a contact hyperfine field of size 9.3 to 22.4 T.", "By Löwdin's projections in the DFT code, Au1's d orbitals hold 9.74 electrons, and dxy + dx²−y² − (dxz + dyz)/2 − dz² is +0.03, with z along the axis of Vzz; Au2's d orbitals hold 9.65 electrons, and dxy + dx²−y² − (dxz + dyz)/2 − dz² is +0.01, with z along the axis of Vzz. These counts move charge from anions to cations, so they compare only between sites with like neighbours, and to about 0.03 electron. A positive imbalance makes Vzz more positive, but uneven p orbitals, which aren't counted, often outweigh it.", "The isomer shift is against a source in Pt, from the density at the nucleus by a straight line that is fitted to the measured shifts of 12 sites. It misses those by nearly a fifth of their range, so the shift isn't given as a value.", "The remaining notes are on the crystal's structure and ground state.", "In its magnetic order, a distortion shifts atoms by up to 0.01 Å, which is averaged out in the structure that is given."]}, "run_times": {"this_property": ["r²SCAN single point with electric field gradients (24 atoms, 450 k-points, spin-polarised): 4.9 min on 16 vCPUs (Intel Xeon).", "r²SCAN single point with electric field gradients on a coarser k-mesh as a check (24 atoms, 196 k-points, spin-polarised): 2.6 min on 16 vCPUs (Intel Xeon).", "r²SCAN single point (24 atoms, 196 k-points, spin-polarised): 73 s on 16 vCPUs (AMD EPYC).", "Together these used 2.3 vCPU-hours."]}}